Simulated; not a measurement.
{"material": "amorphous Al₅₀Si₂₄Zr₁₄Hf₁₂ oxynitride with 9% N", "nominal_atomic_percent": {"Al": 18.69, "Hf": 4.49, "N": 5.64, "O": 56.98, "Si": 8.97, "Zr": 5.23}, "how_its_cells_were_made": "The learned potential PET-MAD-S 1.6 cooled 6 melts of about 100 atoms (starting temperature 3600 to 4000 K) at 80 to 89 K/ps, with its pressure corrected to DFT's, to 45% of their starting temperature, and then to 300 K in a few ps. VASP, in r²SCAN+rVV10 without spin, then relaxed each glass's atoms and volume at 0 K. Springs kept the hot anions from pairing. So fast a quench leaves more disorder than a real glass has, and the composition may really crystallise or unmix.", "cell": "Number 2 of 6. One cell's values scatter about the glass's.", "atoms_in_the_cell": {"Al": 19, "Hf": 4, "N": 5, "O": 57, "Si": 9, "Zr": 5}, "structure": {"method": "A learned potential's quench, last relaxed in r²SCAN+rVV10 by our DFT code.", "cubic_cell_side_angstrom": 10.696, "positions_angstrom": {"Al": [[1.22, 7.29, 1.03], [10.46, 6.33, 9.26], [7.91, 3.25, 7.43], [2.28, 5.83, 3.94], [1.73, 2.86, 4.24], [3.43, 0.31, 9.14], [7.31, 3.7, 3.84], [8.81, 9.95, 9.39], [6.12, 10.45, 10.59], [2.59, 1.88, 7.07], [10.13, 1.29, 7.93], [8.91, 9.65, 6.11], [5.45, 9.3, 2.16], [7.95, 2.17, 10.21], [0.42, 0.32, 5.42], [5.11, 5.3, 4.04], [3.82, 5.24, 0.95], [10.33, 3.42, 10.33], [8.8, 7.74, 0.69]], "Hf": [[0.9, 7.6, 6.67], [2.07, 8.8, 3.51], [6.36, 7.2, 9.78], [3.16, 7.15, 8.97]], "N": [[7.47, 2.1, 3.01], [5.3, 5.24, 10.47], [3.63, 9.72, 2.26], [1.21, 9.18, 1.41], [4.46, 3.14, 7.11]], "O": [[9.25, 9.0, 1.77], [1.18, 10.47, 3.95], [4.82, 8.07, 8.98], [0.86, 3.12, 0.79], [8.74, 3.5, 0.49], [3.59, 0.07, 7.37], [10.29, 10.08, 10.25], [0.19, 5.9, 6.13], [6.01, 9.01, 3.72], [5.36, 8.89, 6.31], [3.79, 5.49, 2.75], [10.14, 0.75, 1.88], [9.55, 2.68, 7.06], [8.98, 3.78, 4.29], [0.23, 2.14, 4.76], [2.71, 1.79, 5.24], [5.01, 0.84, 9.75], [9.68, 1.96, 9.5], [8.31, 4.88, 6.9], [7.64, 0.41, 10.05], [2.48, 0.94, 0.58], [6.77, 6.93, 7.81], [2.07, 7.34, 4.96], [10.67, 9.22, 6.04], [5.84, 6.68, 4.8], [4.75, 2.05, 2.61], [5.83, 3.8, 4.85], [10.35, 6.92, 0.27], [7.79, 8.48, 5.61], [7.46, 6.73, 1.07], [9.5, 7.07, 7.93], [2.66, 6.5, 0.24], [6.35, 2.57, 0.56], [6.5, 4.81, 2.72], [1.15, 7.29, 8.71], [2.96, 9.56, 10.05], [0.02, 4.65, 9.22], [1.49, 6.9, 2.68], [6.17, 0.19, 1.62], [3.56, 5.05, 5.19], [2.32, 2.23, 2.75], [3.36, 5.5, 7.9], [3.44, 3.48, 0.52], [6.98, 3.03, 8.93], [9.28, 0.29, 5.01], [8.05, 5.67, 9.52], [5.16, 1.17, 5.13], [5.8, 8.8, 0.49], [7.04, 2.22, 6.4], [2.84, 8.33, 7.22], [3.36, 9.68, 4.96], [2.93, 2.0, 8.87], [9.06, 10.5, 7.73], [1.87, 3.61, 6.7], [0.94, 0.92, 7.08], [1.17, 4.47, 4.12], [8.09, 8.45, 9.88]], "Si": [[2.26, 2.46, 1.13], [8.15, 6.15, 7.92], [3.32, 4.42, 6.7], [6.27, 8.2, 5.11], [5.56, 2.53, 5.91], [3.85, 9.39, 6.48], [10.38, 10.0, 1.18], [6.19, 1.77, 2.02], [2.62, 10.01, 0.89]], "Zr": [[7.13, 4.81, 0.76], [10.36, 4.11, 5.76], [4.83, 2.99, 9.45], [9.34, 1.6, 3.48], [3.75, 0.79, 3.82]]}}, "density": {"method": "The volume that VASP's r²SCAN+rVV10 gave after the learned potential's quench.", "known_error": "It was 4% from the measured density (root mean square) in 45 oxide glasses and dense films.", "g_per_cm3": 3.96}, "thermal_conductivity": {"method": "Calculated by the harmonic theory of Allen and Feldman, in r²SCAN+rVV10 without spin, by our plane-wave PAW DFT code. That relaxed the cell's atoms again at its volume, to 0.003 eV/Å, and found its force constants by perturbation theory, at 500 eV and Γ. They were interpolated to 4×4×4 wavevectors, with the long-ranged forces of the Born charges. A mode's diffusivity sums its couplings to the others by the heat flux, and we gave that sum's delta function a Gaussian's standard deviation of 1.4 meV, which is four spacings of the lower half of the modes. The modes have Bose–Einstein statistics, and the structure is frozen at every temperature. Anharmonicity, the long free paths of sound waves, any electrons' heat and a film's interfaces are left out.", "known_error": "It usually reads low, and it failed its check on films. For about 55 bulk oxide glasses at room temperature, it gave a median 0.8 of the measured value, and 0.65 to 1.1 for eight in ten. About a quarter of those were measured as diffusivities, which we multiplied by our own heat capacities. For 19 oxide and nitride films the median was 0.8 too, but that range was 0.5 to 1.6, and it predicted the changes between one laboratory's films no better than assuming none. In–Zn and In–Ga–Zn oxides read 0.45 to 0.75, and no oxide of Hf or Zr could be checked. Other temperatures are nearly unchecked, and the cold values can be much lower still, as Si₃N₄'s was at 100 K.", "at_300_k_w_per_m_k": 0.897, "along_x_y_and_z_at_300_k_w_per_m_k": [0.902, 0.868, 0.92], "by_temperature_w_per_m_k": {"100 K": 0.394, "150 K": 0.578, "200 K": 0.717, "250 K": 0.82, "300 K": 0.897, "400 K": 0.999, "500 K": 1.06, "600 K": 1.1}}, "dielectric_response": {"method": "Perturbation theory in r²SCAN+rVV10 by our DFT code, on a shifted 2×2×2 mesh, with the ions' part from the harmonic modes at Γ. One soft mode can dominate that part in a cell.", "known_error": "These weren't themselves checked against measurements. In 356 oxide cells both constants were a median 2% above those of a method in VASP, whose static constant erred by about 25% against measured oxides. That one was 1.6 to 1.8 times too high for five of nine films with much La or Zr, and only 0.4 to 0.6 of the four highest measured constants, those of Nb₂O₅, SrTa₂O₆, LaLuO₃ and a bismuth borate.", "electronic_dielectric_constant": 3.16, "static_dielectric_constant": 9.95, "mean_born_charges_e": {"Al": 2.81, "Hf": 4.37, "N": -2.35, "O": -1.96, "Si": 3.32, "Zr": 4.55}}, "run_times": ["r²SCAN+rVV10 relaxation, perturbation theory with a field and Allen–Feldman sums in our DFT code (99 atoms): 478 s on 16 vCPUs (AMD EPYC)."]}